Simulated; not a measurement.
{"formula": "HgCd3Se4", "space_group": "Pmn2_1", "property": "point defect", "of": {"defect": "Se vacancy", "site": ["Se", "2a", 0, 0.8311, 0.1261]}, "method": {"name": "r²SCAN+rVV10 supercell at one k-point, searched from several starting structures in PBEsol, corrected for its size, and set against HSE06's band edges", "program": "VASP 6.6.1, with our DFT code for the band edges and the permittivity, and pydefect 0.10.1 for the correction", "known_error": "Seven anion vacancies' levels were 0.6 eV from measured ones on average; formation energies were 0.5 eV off for Schottky and Frenkel pairs, nearly all in halides, and a like calculation of neutral oxygen vacancies was 0.8 eV off."}, "notes": ["Only the nearest neighbours are listed, so longer bonds may be left out.", "The remaining notes are on the crystal's structure and ground state.", "Without spin–orbit coupling, a narrow gap in r²SCAN+rVV10 of a compound of Sb, Te, Hg or Tl can be too wide as well as too narrow.", "With spin–orbit coupling a gap in r²SCAN+rVV10 is usually too narrow, so it needn't be nearer the real one than the gap without."], "caution": "Some of these results are doubtful; see the notes after them.", "values": {"host_band_gap_eV": 1.14, "stable_charges": [2, 0], "further_charges_may_be_stable": true, "transition_levels": [{"charges": "+2/0", "above_valence_band_eV": 0.57, "below_conduction_band_eV": 0.57}], "formation_energy_with_fermi_level_at_valence_band_top_eV": {"+2": 0.41, "0": 1.55}, "formation_energy_with_fermi_level_in_mid_gap_eV": 1.55, "growth_for_these_energies": {"favours_the_defect": "most", "chemical_potentials_from_elements_at_0_K_eV": {"Se": -0.51}, "in_equilibrium_with": ["the phases into which the crystal would decompose, in its place", "elemental Hg", "solid HgSe from the Materials Project"]}, "opposite_growth": {"chemical_potentials_from_elements_at_0_K_eV": {"Se": 0.0}, "in_equilibrium_with": ["the phases into which the crystal would decompose, in its place", "elemental Se"], "adds_to_formation_energy_eV": 0.51}}, "structure": {"cell": {"a": 8.643, "b": 7.488, "c": 7.061}, "sites": [["Hg", "2a", 0, 0.1661, 0], ["Cd", "2a", 0, 0.8335, 0.5008], ["Cd", "4b", 0.25, 0.6665, 0.0006], ["Se", "2a", 0, 0.1665, 0.6222], ["Se", "2a", 0, 0.8311, 0.1261], ["Se", "4b", 0.2485, 0.6658, 0.626]], "relaxed_in": "r²SCAN+rVV10", "starting_structure": "a calculated one from the Alexandria database"}, "ground_state": {"method": "r²SCAN+rVV10", "program": "our DFT code", "energy_above_hull_meV_per_atom": 11, "magnetic_order": "none"}, "notes_on_the_results": {"notes": ["Charges from +2 to 0 were calculated, in a supercell of 48 atoms whose images lie 10.3 Å apart. There, at one mean-value k-point, away from Γ, VASP relaxed ten defect structures with PBEsol, and then, with r²SCAN+rVV10, the best at each charge that the defect held. A relaxation stops, often at its first step in the second functional, once it is predicted to gain under 4 meV more in the first or 8 meV in the second, and that gain is counted. One that runs out of steps may have up to 50 meV left. The size correction (after Kumagai and Oba) uses a static permittivity of 11.6 to 12.4 by axis. Of three sites it is on the one that is lowest at a charge of +2, by 0.01 and 0.05 eV in PBEsol. Its other charges were started only there, and on another site its levels may differ.", "Aligned by the mean electrostatic potential, HSE06's valence-band top lies 0.26 eV below r²SCAN+rVV10's, and its conduction-band bottom 0.26 eV above r²SCAN+rVV10's, whose gap is 0.62 eV with the supercell's settings. These values leave out spin–orbit coupling, which narrows the ground state's gap by 0.11 eV. Unless it is said below, a deep level stays put while those edges move, so its depth changes by that edge's shift.", "The level (+2/0) takes more than one electron at once (negative U), and there the charge +1 lies 0.54 eV higher by a hydrogen-like estimate.", "At a charge of +2, its 3 nearest Cd (at first 2.64 Å away) move about 0.65 Å outwards, and its nearest Hg (at first 2.66 Å away) moves about 0.65 Å outwards. At a charge of 0, one Hg atom nearby moves 1.4 Å towards the site, and then has 2 Cd at 2.93 to 3.05 Å and 3 Se at 3.09 Å.", "These energies put the crystal 11 meV per atom above its competing phases of other formulas, which is within the functional's error, so it is taken as level with them, which narrows the chemical potentials' range or fixes them.", "No run was made at a negative charge, since the search stops where PBEsol shows no level of the defect's own for more electrons, so such a state isn't ruled out.", "Another form of this crystal is 1 meV per atom lower, so this one may be unstable to a distortion that this supercell can't hold.", "The remaining notes are on the crystal's structure and ground state.", "The ground state's band edges weren't searched for again with spin–orbit coupling, so its gap with that may be too wide."]}, "run_times": {"this_property": ["Our DFT code, r²SCAN single point, 2 runs (16 atoms): 14 s (24 k-points) and 29 s (96 k-points) on 4 vCPUs (AMD EPYC).", "Our DFT code, r²SCAN single point with band energies (16 atoms, 54 k-points, bands at 90 k-points): 44 s on 16 vCPUs (AMD EPYC).", "Our DFT code, r²SCAN single point with band energies (16 atoms, 54 k-points, bands at 4 k-points): 20 s on 4 vCPUs (AMD EPYC).", "Our DFT code, HSE06 single point (16 atoms, 36 k-points): 2.6 min on 32 vCPUs (AMD EPYC).", "Our DFT code, r²SCAN single point with band energies (16 atoms, 54 k-points, bands at 4 k-points): 40 s on 4 vCPUs (AMD EPYC).", "Our DFT code, r²SCAN DFPT Γ-point phonons, permittivity and Born charges with their ground state (16 atoms, 96 k-points, further k-points of its own for the field's response): 5.3 min on 16 vCPUs (AMD EPYC).", "pydefect, finite-size charge corrections, 9 runs: 2 to 3 s each on 4 vCPUs, summing to 19 s.", "Its runs, timed or not, include those on the perfect crystal, and any on an element, but not those behind its hull of competing phases."]}}